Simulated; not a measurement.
{"formula": "Sr4Al6O12Te", "space_group": "I-43m", "property": "relaxed structure and formation energy", "method": {"name": "r²SCAN", "program": "dft", "known_error": "On oxides and halides in our tests, it missed measured formation enthalpies by 0.07 eV per atom and volumes by 1% on average. Its competing phases and elements may have used one too. Put on one zero, their energies agreed within 0.13 meV per atom in nine of ten, but about one magnetic run in fifty ended in another state."}, "notes": ["A learned potential took the relaxation's first steps, and DFT finished it. No distortion of lower symmetry was looked for, except any that an order of spins or orbitals brings, so the crystal may be unstable against one.", "The values with spin–orbit coupling rest on a further run, with no atom moved. All the others leave it out.", "The hull is built from a list of measured and predicted phases of these elements, in the same method. Most of those were relaxed by a learned potential and then loosely by DFT, which in a few left the potential's cell as it was.", "Our list of phases has no other structure of this formula, so none was compared.", "The gap in r²SCAN is typically 20 to 30% too narrow, by our tests.", "With spin–orbit coupling a gap in r²SCAN is usually too narrow, so it needn't be nearer the real one than the gap without."], "values": {"formation_energy_eV_per_atom": -3.225, "energy_above_hull_meV_per_atom": 0, "cohesive_energy_eV_per_atom": 6.06, "band_gap_eV": 3.28, "gap_is_direct": true, "least_direct_gap_eV": 3.28, "density_g_per_cm3": 3.33, "volume_Å3_per_atom": 18.02, "magnetic_order": "none", "formation_energy_with_spin_orbit_eV_per_atom": -3.225, "band_gap_with_spin_orbit_eV": 3.1, "least_direct_gap_with_spin_orbit_eV": 3.1, "dimensions_of_bonding": 3, "is_polar": false, "nearest_neighbours_Å": {"Al–O": 1.74, "Sr–O": 2.51, "Sr–Te": 3.38}, "neighbours": {"Sr": "6 O (3 at 2.51 and 3 at 2.91 Å), 1 Te at 3.38 Å and 6 Al at 3.39 Å", "Al": "4 O at 1.74 Å [AlO₄ tetrahedron, angles 105 to 119°]", "O": "2 Al at 1.74 Å (145° apart) and 2 Sr at 2.51 and 2.91 Å", "Te": "4 Sr at 3.38 Å"}, "shortest_distances_of_other_pairs_Å": {"Al–Al": 3.32}, "lowest_mixture_of_other_formulas": [{"formula": "SrAl2O4", "space_group": "P2_1", "share_of_atoms": 0.913, "formation_energy_eV_per_atom": -3.323, "structure_is_from": "the Materials Project"}, {"formula": "SrTe", "space_group": "Fm-3m", "share_of_atoms": 0.087, "formation_energy_eV_per_atom": -2.041, "structure_is_from": "the Materials Project"}], "energy_above_that_mixture_meV_per_atom": -14}, "structure": {"cell": {"a": 9.393}, "sites": [["Sr", "8c", 0.2075, 0.2075, 0.2075], ["Al", "12d", 0.25, 0.5, 0], ["O", "24g", 0.1564, 0.1564, 0.4653], ["Te", "2a", 0, 0, 0]], "relaxed_in": "r²SCAN", "before_relaxation": {"source": "a calculated one from the Materials Project", "space_group": "I-43m", "cell": {"a": 9.47}, "sites": [["Sr", "8c", 0.204, 0.204, 0.204], ["Al", "12d", 0.25, 0.5, 0], ["O", "24g", 0.1553, 0.1553, 0.4609], ["Te", "2a", 0, 0, 0]]}}, "notes_on_the_results": {"notes": ["Through its 6 O and 1 Te, Sr shares edges with 6 Al, and corners with 9 Sr. Through its 4 O, Al shares edges with 4 Sr, and corners with 4 Al (Al–O–Al 145°).", "The formation energy is relative to fcc Sr (ferromagnetic in r²SCAN, unlike the real metal; the moments lower that metal by about 8 meV per Sr atom), fcc Al, O₂ molecules and trigonal Te.", "The relaxed crystal is itself among the listed phases, one from the Materials Project, and the Materials Project or the COD lists a sample in its space group.", "No moments survive from a start with parallel spins.", "The band gap is direct, at Γ. The valence bands are as high at N, to within 0.01 eV."]}, "run_times": {"relaxation_and_ground_state": ["r²SCAN single point, 3 runs (23 atoms): from 9 s (3×3×3 k-mesh) to 18 s (5×5×5 k-mesh) on 4 vCPUs (AMD EPYC), summing to 42 s.", "r²SCAN relaxation (23 atoms, 3×3×3 k-mesh, 5 steps): 17 s on 4 vCPUs (AMD EPYC).", "r²SCAN single point with band energies (23 atoms, 3×3×3 k-mesh, bands at 22 k-points): 8 s on 16 vCPUs (AMD EPYC).", "r²SCAN single point with band energies (23 atoms, 3×3×3 k-mesh, bands at 16 k-points): 20 s on 4 vCPUs (AMD EPYC).", "r²SCAN+SOC single point with band energies, 2 runs (23 atoms, 3×3×3 k-mesh): 13 s (with a search for the band edges over many further k-points) and 18 s (bands at 8 k-points) on 16 vCPUs (AMD EPYC).", "Together these used 16 vCPU-minutes."]}}